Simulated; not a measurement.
{"film": "amorphous Ga–Zn oxide (Ga:Zn = 2:1)", "defect": "one H in an oxygen vacancy", "method": "Plane-wave PAW DFT in VASP 6.6.1, with the potentials In_d, Ga_d_GW, Zn, O and H, at 450 eV, in a periodic amorphous cell of about 72 metal atoms, made self-consistent at the one k-point (¼, ¼, ¼). Each run begins with a rough one in PBEsol, which in a charged cell gives a BRMIX warning, as it starts from neutral atoms. Every run is a single point at a structure that r²SCAN relaxed in our DFT code, in a cell that a learned potential had quenched. A defect's structure is a minimum from a search about one site. It needn't be the lowest there, nor its charge the stable one. The cell has one defect for about 100 O, and a uniform background cancels any charge. Its O are matched to the perfect film's by the least movement, which also names any vacant site, and a distance from the defect is from the nearest of that site and its H. r²SCAN and LAK are meta-GGAs, and HSE06 is a screened hybrid. A hyperfine coupling, as ESR or ENDOR sees it, is between the cell's one unpaired electron and a nucleus, with the atoms at rest, scalar relativity and no spin–orbit coupling. It has an isotropic (Fermi contact) part and a dipolar one, and its principal values include both. The core's polarisation is included for O, and left out for the metals. The nuclear g-factors are 5.586 for ¹H, −0.758 for ¹⁷O, 1.231 for ¹¹⁵In, 1.344 for ⁶⁹Ga and 0.350 for ⁶⁷Zn, from PySCF's table. An atom's spin is that within its own sphere, so the atoms' spins add up to less than one, and H's small sphere holds only about 37% of a neutral H atom's. The spread is the share of the atoms over which the spin lies, by the participation ratio of their spins' sizes. The pattern's standard deviation is that in field of all the ESR lines together, resolved splittings included, from the couplings of all the cell's In, Ga and H, taken as those isotopes, over all directions, at a g of 2 and in a much greater field. It isn't one line's width, and where one nucleus gives most of it, ESR may see separate lines. In, Ga and Zn count as bonded to O within 2.65, 2.35 and 2.5 Å, and to H within 2.45, 2.2 and 2.25, and H to O within 1.3.", "film's_making": "The film is modelled by 8 cubic, periodic and stoichiometric cells of 168 atoms, with no surface and no hydrogen of their own. A learned potential cooled each from a melt, at 10 K/ps from 1,900 to 700 K, at no pressure. r²SCAN relaxed the cells to zero pressure, though a cube keeps a shear stress of about 1 GPa, and aged them: it put a vacancy (neutral, and +2) or a proton at each O, or a hydride beside each metal atom, relaxed, undid that and relaxed again, and kept any form that was over 0.04 eV lower with no O–O or metal–metal bond. A wider search can still find lower ones. A sputtered or ALD film isn't made so, and its structure may differ.", "known_errors": "Such a form is almost never the stable one, and many sites have none. Of about 2,100, 99% lay over the mean of the two neighbouring charges in HSE06, and a neutral H atom by 1.7 to 3.2 eV. In eight small radicals in r²SCAN, each element's largest principal values were on average within 3% of those of PySCF with all electrons. In another, whose spin lies in a p orbital of O, r²SCAN's isotropic part there was 50% too large, and HSE06's 4%. At a Zn with spin in its d shell, the core's term that is left out can exceed the isotropic coupling. In six defects' cells in r²SCAN, four k-points moved the largest isotropic coupling by at most 3%, though in three the gap closed, so a larger cell, which wasn't tried, might not hold the electron so. LAK's and HSE06's values are at r²SCAN's structure, and would differ at their own. No second code has repeated a film.", "lab_check": "Against the largest principal values at ten nuclei, of interstitial Zn in ZnSe, H in CaF₂, muonium in MgO and the radicals ZnH, GaO and InO, HSE06's median miss was 5%, with eight within 30%, which passes our bars of 15% and three quarters. r²SCAN's was 5%, and LAK's 6%. But the only Ga and In among them, in GaO and InO, were 46 and 68% too small in HSE06, 30 and 44% in r²SCAN, and 10 and 12% in LAK. We found no measured coupling of a vacancy, or in a film.", "series": "Hyperfine couplings: single H atoms in oxygen vacancies in amorphous Ga–Zn oxide (Ga:Zn = 2:1)", "cell": {"name": "cell 5, site 164", "atoms_with_no_defect": "Ga48 Zn24 O96", "side_Å": 12.79, "film's_density_g/cm³": 5.08}, "charge": "0", "hydrogen_is": "H on metal", "metals_about_the_vacant_site_in_the_perfect_film": "Ga2Zn", "atoms_within_4_Å_of_the_defect_or_described_below,_by_their_numbers_in_this_cell,_xyz_in_Å": "the vacant site: -0.33 -0.19 0.31; H 167: 0.00 0.00 0.00; Ga 15: -0.95 1.32 -0.45; Ga 21: 1.21 -1.08 0.63; Zn 70: -1.73 -1.68 1.09; O 127: 0.03 -2.31 1.20; O 150: 1.84 0.16 1.87; O 93: -2.72 -0.90 -0.56; O 85: 0.11 2.67 0.11; O 130: -1.25 0.93 -2.20; O 72: -0.35 -1.93 -1.96; O 125: -2.56 1.72 0.36; Ga 46: -1.82 -0.85 -2.19; Zn 52: 0.89 2.17 1.86; O 136: -2.81 -0.33 2.19; O 117: -0.19 1.04 3.19; O 116: 2.71 -1.82 -0.15; O 110: 2.85 1.23 -1.42; Ga 44: -3.77 0.25 0.58; Ga 42: -2.03 0.98 3.30; Ga 0: 1.14 -0.19 3.87; Zn 60: 3.79 -0.45 -1.06; Ga 26: 1.00 -2.11 -3.30; Zn 57: -0.73 -3.85 -1.71; Ga 28: 1.06 1.29 -5.97; Ga 10: 3.17 -3.98 -5.86; O 89: 0.11 -2.65 -4.89", "electrons": "one more than O²⁻, OH⁻, H⁻ and H₂ need", "energy_over_the_mean_of_the_two_neighbouring_charges'_forms_in_HSE06_in_dft,_which_is_positive_if_this_form_is_never_the_stable_one_eV": 0.8, "spin's_spread": {"r²SCAN": 0.021, "LAK": 0.022, "HSE06": 0.019}, "atom_with_the_most_spin_in_its_sphere": {"r²SCAN": "Ga 26", "LAK": "Ga 26", "HSE06": "Ga 26"}, "nuclei,_which_are_any_H_and_the_atoms_with_the_most_spin_or_contact_density": [{"nucleus": "¹H of atom 167", "neighbours_(and_how_many_O_each_metal_has)": "Ga at 1.69 Å (3 O), Ga at 1.74 Å (3 O); nearest O at 2.60 and 2.63 Å", "spin_in_s,_p_and_d": {"r²SCAN": "0.000 0.000 0.000", "LAK": "0.000 0.000 0.000", "HSE06": "0.000 0.000 0.000"}, "isotropic_coupling_MHz": {"r²SCAN": 1.7, "LAK": 1.3, "HSE06": 1.6}, "principal_values_MHz": {"r²SCAN": [0.7, 0.8, 3.7], "LAK": [0.2, 0.3, 3.2], "HSE06": [0.5, 0.6, 3.6]}}, {"nucleus": "⁶⁹Ga of atom 26", "neighbours": "O at 1.90, 1.91 and 1.97 Å; nearest metal Zn at 2.87 Å", "from_the_defect_Å": 4.04, "in_the_perfect_film": "O at 1.82, 1.86, 1.87 and 1.88 Å; nearest metal Zn at 2.82 Å", "moved_from_there_Å": 0.86, "spin_in_s,_p_and_d": {"r²SCAN": "0.206 0.128 -0.004", "LAK": "0.213 0.125 -0.006", "HSE06": "0.215 0.129 0.000"}, "isotropic_coupling_MHz": {"r²SCAN": 4060, "LAK": 4285, "HSE06": 4204}, "principal_values_MHz": {"r²SCAN": [3984, 3985, 4211], "LAK": [4204, 4206, 4446], "HSE06": [4126, 4126, 4361]}}, {"nucleus": "¹⁷O of atom 72", "neighbours_(and_how_many_O_each_metal_has)": "Ga at 1.84 Å (4 O), Ga at 1.91 Å (3 O), Zn at 1.98 Å (4 O)", "from_the_defect_Å": 2.77, "in_the_perfect_film": "Ga at 1.84 Å (4 O), Ga at 1.87 Å (4 O), Zn at 2.04 Å (4 O)", "moved_from_there_Å": 0.17, "spin_in_s,_p_and_d": {"r²SCAN": "0.008 0.050 0.000", "LAK": "0.008 0.055 0.000", "HSE06": "0.009 0.049 0.000"}, "isotropic_coupling_MHz": {"r²SCAN": -75.6, "LAK": -77.0, "HSE06": -76.0}, "principal_values_MHz": {"r²SCAN": [-65.1, -65.3, -96.4], "LAK": [-66.5, -66.6, -97.9], "HSE06": [-65.3, -65.6, -97.1]}}, {"nucleus": "¹⁷O of atom 89", "neighbours_(and_how_many_O_each_metal_has)": "Ga at 1.90 Å (3 O), Zn at 1.99 Å (4 O), Ga at 2.14 Å (5 O), Zn at 2.15 Å (4 O)", "from_the_defect_Å": 5.56, "in_the_perfect_film": "Ga at 1.82 Å (4 O), Zn at 1.95 Å (4 O), Zn at 2.10 Å (4 O)", "moved_from_there_Å": 1.11, "spin_in_s,_p_and_d": {"r²SCAN": "0.005 0.049 0.000", "LAK": "0.005 0.053 0.000", "HSE06": "0.006 0.048 0.000"}, "isotropic_coupling_MHz": {"r²SCAN": -46.9, "LAK": -49.5, "HSE06": -48.2}, "principal_values_MHz": {"r²SCAN": [-36.7, -36.9, -67.0], "LAK": [-39.4, -39.5, -69.5], "HSE06": [-38.0, -38.3, -68.2]}}, {"nucleus": "⁶⁷Zn of atom 57", "neighbours": "O at 1.89, 1.98, 2.01 and 2.18 Å; nearest metal Zn at 2.92 Å", "from_the_defect_Å": 4.2, "in_the_perfect_film": "O at 1.94, 2.02, 2.04 and 2.05 Å; nearest metal Ga at 2.82 Å", "moved_from_there_Å": 0.97, "spin_in_s,_p_and_d": {"r²SCAN": "0.004 0.000 0.004", "LAK": "0.003 0.000 0.004", "HSE06": "0.004 0.000 0.003"}, "isotropic_coupling_MHz": {"r²SCAN": 17.6, "LAK": 15.3, "HSE06": 15.8}, "principal_values_MHz": {"r²SCAN": [16.7, 17.9, 18.2], "LAK": [14.3, 15.6, 16.0], "HSE06": [15.1, 16.0, 16.3]}}, {"nucleus": "⁶⁹Ga of atom 28", "neighbours": "O at 1.81, 1.83, 1.86 and 1.87 Å; nearest metal Zn at 3.13 Å", "from_the_defect_Å": 6.2, "in_the_perfect_film": "O at 1.81, 1.84, 1.84 and 1.87 Å; nearest metal Zn at 2.98 Å", "moved_from_there_Å": 0.13, "spin_in_s,_p_and_d": {"r²SCAN": "0.002 0.002 0.000", "LAK": "0.002 0.002 0.000", "HSE06": "0.002 0.002 0.000"}, "isotropic_coupling_MHz": {"r²SCAN": 47.7, "LAK": 42.5, "HSE06": 39.8}, "principal_values_MHz": {"r²SCAN": [46.0, 46.4, 50.8], "LAK": [40.6, 41.0, 45.8], "HSE06": [38.2, 38.5, 42.7]}}, {"nucleus": "⁶⁹Ga of atom 10", "neighbours": "O at 1.81, 1.82, 1.86 and 1.88 Å; nearest metal Ga at 2.76 Å", "from_the_defect_Å": 7.75, "in_the_perfect_film": "O at 1.81, 1.81, 1.84 and 1.88 Å; nearest metal Ga at 2.71 Å", "moved_from_there_Å": 0.13, "spin_in_s,_p_and_d": {"r²SCAN": "0.002 0.001 0.001", "LAK": "0.002 0.001 0.001", "HSE06": "0.002 0.001 0.001"}, "isotropic_coupling_MHz": {"r²SCAN": 34.4, "LAK": 29.8, "HSE06": 28.8}, "principal_values_MHz": {"r²SCAN": [33.1, 33.5, 36.7], "LAK": [28.4, 28.8, 32.3], "HSE06": [27.5, 27.8, 30.9]}}], "ESR_pattern's_standard_deviation_mT": {"whole": {"r²SCAN": 162.3, "LAK": 171.2, "HSE06": 168.0}, "without_the_nucleus_that_adds_most": {"r²SCAN": 3.2, "LAK": 2.7, "HSE06": 2.6}}, "run_times": ["r²SCAN single point with spin, and hyperfine couplings, in VASP (168 atoms): 2,085 s on 16 vCPUs (AMD EPYC).", "LAK single point with spin, and hyperfine couplings, in VASP (168 atoms): 1,755 s on 16 vCPUs (AMD EPYC).", "HSE06 single point with spin, and hyperfine couplings, in VASP (168 atoms): 3,390 s on 32 vCPUs (Intel Xeon)."]}